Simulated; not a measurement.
{"formula": "CsAgAc2F8", "space_group": "P2/m", "property": "spin–orbit splittings at the band edges", "method": {"name": "r²SCAN with spin–orbit coupling", "program": "dft", "known_error": "In our tests on 11 semiconductors with no atom heavier than tellurium, r²SCAN's split-off energies were typically 5% under the measured ones (in Carrier and Wei, arXiv:cond-mat/0403409), while its gaps are usually too narrow, and its spin splittings have had only one test against measurement (Sakano et al., arXiv:1205.3005)."}, "notes": ["The bands, and so the gap, were made self-consistent with spin–orbit coupling, with no atom moved.", "The crystal has an inversion, which with time reversal keeps every level twofold, so no band's spins are split.", "Coordinates of k are in the reciprocal axes of the conventional cell.", "The remaining notes are on the crystal's structure and ground state.", "r²SCAN puts Cu's and Ag's filled d levels too high, so such a compound's gap is typically 1 to 2 eV too narrow, and can close."], "structure": {"cell": {"a": 6.599, "b": 4.286, "c": 8.366, "beta": 95.49}, "sites": [["Cs", "1a", 0, 0, 0], ["Ag", "1c", 0, 0, 0.5], ["Ac", "2n", 0.4728, 0.5, 0.7419], ["F", "2m", 0.2423, 0, 0.7132], ["F", "2m", 0.3435, 0, 0.246], ["F", "2n", 0.2813, 0.5, 0.4724], ["F", "2n", 0.2988, 0.5, 0.9935]], "relaxed_in": "r²SCAN", "starting_structure": "a calculated one from the Alexandria database"}, "values": {"r²SCAN_gap_without_the_coupling_eV": 3.62, "r²SCAN_gap_with_the_coupling_eV": 3.56, "valence_top_at": "zone-boundary point k = (0, 0.5, 0.5)", "conduction_bottom_at": "Γ", "valence_spin_splitting_meV": 0, "valence_spin_splitting_coefficient_α_eV_Å": 0, "conduction_spin_splitting_meV": 0, "conduction_spin_splitting_coefficient_α_eV_Å": 0}, "ground_state": {"method": "r²SCAN", "program": "dft", "energy_above_hull_meV_per_atom": 89, "magnetic_order": "none"}, "notes_on_the_results": {"notes": ["Without the coupling, neither edge is a threefold level that lies clear of the other bands, so no split-off energy is given."]}, "run_times": {"this_property": ["r²SCAN+SOC single point with band energies (12 atoms, 48 k-points, with a search for the band edges over many further k-points): 6.6 min on 16 vCPUs (Intel Xeon)."]}}